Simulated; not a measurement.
{"formula": "Rb2Mg3F8", "space_group": "C2/m", "property": "Bader charges", "method": {"name": "r²SCAN, with Bader's analysis of the density", "program": "our DFT code", "known_error": "In our tests on over 100 crystals, our DFT code's and VASP's mean charges of an element differed by 0.01 e in the median, and by about 0.3 e at most, in perchlorates, where our DFT code's match a calculation with all the electrons."}, "notes": ["A Bader charge is not an oxidation state: in a salt it's usually smaller, and in an alloy it also counts how the atoms share the space.", "Our own script averages the atoms' charges, and gives any maximum of the density on a bond between two like atoms of a non-metal or metalloid to those atoms.", "The remaining notes are on the crystal's structure and ground state.", "The gap of a halide in r²SCAN is typically 25 to 35% too narrow, by our tests."], "structure": {"cell": {"a": 13.038, "b": 6.233, "c": 5.293, "beta": 108.43}, "sites": [["Rb", "4i", 0.2738, 0, 0.8274], ["Mg", "2a", 0, 0, 0], ["Mg", "4h", 0, 0.259, 0.5], ["F", "4i", 0.0831, 0, 0.3972], ["F", "4i", 0.4053, 0, 0.5266], ["F", "8j", 0.0834, 0.2167, 0.8777]], "relaxed_in": "r²SCAN", "starting_structure": "a calculated one from the Alexandria database"}, "values": {"mean_charges_e": {"Rb": 0.91, "Mg": 1.79, "F": -0.9}, "mean_basin_volumes_Å3": {"Rb": 26.1, "Mg": 4.6, "F": 16.3}}, "ground_state": {"method": "r²SCAN", "program": "our DFT code", "energy_above_hull_meV_per_atom": 64, "magnetic_order": "none"}, "notes_on_the_results": {"notes": ["The basins leave out 4% of the cell, where the density is under 0.001 electrons per bohr³."]}, "run_times": {"this_property": ["Our DFT code, r²SCAN single point with Bader charges (13 atoms, 192 k-points): 39 s on 4 vCPUs (Intel Xeon)."]}}